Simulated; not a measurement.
{"formula": "Cu3Al", "space_group": "Immm", "property": "relaxed structure and formation energy", "method": {"name": "r²SCAN", "program": "dft", "known_error": "On alloys and other crystals with few anions or none in our tests, it missed measured formation enthalpies by 0.05 eV per atom and volumes by 1.5% on average. Its competing phases and elements may have used one too. Put on one zero, their energies agreed within 0.13 meV per atom in nine of ten, but about one magnetic run in fifty ended in another state."}, "notes": ["The hull is built from a list of measured and predicted phases of these elements, in the same method. Most of those were relaxed by a learned potential and then loosely by DFT, which in a few left the potential's cell as it was.", "In our tests the cohesive energies of 22 transition metals missed by 0.4 eV per atom on average, and a compound carries its elements' errors in proportion.", "The states at the Fermi level are averaged over about 0.1 eV.", "A label such as Cu1 counts that element's sites, in the structure's order.", "The formation energy is relative to fcc Cu and fcc Al."], "values": {"formation_energy_eV_per_atom": -0.196, "energy_above_hull_meV_per_atom": 2, "cohesive_energy_eV_per_atom": 4.01, "band_gap_eV": 0.0, "states_at_fermi_level_per_eV_per_atom": 0.3, "unenhanced_sommerfeld_coefficient_mJ_per_K2_per_mol_of_atoms": 0.71, "density_g_per_cm3": 7.5, "volume_Å3_per_atom": 12.05, "magnetic_order": "none", "dimensions_of_bonding": 3, "is_polar": false, "nearest_neighbours_Å": {"Cu–Al": 2.55, "Cu–Cu": 2.55}, "neighbours": {"Cu1": "4 Al at 2.55 Å and 8 Cu (4 at 2.58 and 4 at 2.59 Å) [cuboctahedron]", "Cu2": "8 Cu (4 at 2.55, 2 at 2.58 and 2 at 2.59 Å) and 4 Al (2 at 2.58 and 2 at 2.59 Å) [cuboctahedron]", "Al": "12 Cu (4 at 2.55, 4 at 2.58 and 4 at 2.59 Å) [cuboctahedron]"}, "shortest_distances_of_other_pairs_Å": {"Al–Al": 3.59}, "lowest_mixture_of_other_formulas": [{"formula": "Cu10Al3", "space_group": "P6_3/m", "share_of_atoms": 0.75, "formation_energy_eV_per_atom": -0.188, "structure_is_by_analogy": true}, {"formula": "Cu9Al4", "space_group": "P-43m", "share_of_atoms": 0.25, "formation_energy_eV_per_atom": -0.23, "structure_is_from": "the Materials Project"}], "energy_above_that_mixture_meV_per_atom": 2}, "measured": ["Measured on Cu3Al (phase not stated): formation enthalpy -16.8 kcal/mol (298 K)."], "structure": {"cell": {"a": 3.586, "b": 3.634, "c": 7.397}, "sites": [["Cu", "2a", 0, 0, 0], ["Cu", "4j", 0.5, 0, 0.2498], ["Al", "2c", 0.5, 0.5, 0]], "relaxed_in": "r²SCAN", "before_relaxation": {"source": "a calculated one from the Alexandria database", "space_group": "Imm2", "cell": {"a": 2.771, "b": 8.374, "c": 4.337}, "sites": [["Cu", "2a", 0, 0, 0], ["Cu", "4d", 0, 0.2512, 0.3743], ["Al", "2b", 0, 0.5, 0.995]]}}, "notes_on_the_results": {"notes": ["DFT reaches this structure both by itself and after a learned potential has taken the relaxation's first steps. No distortion of lower symmetry was looked for, except any that an order of spins or orbitals brings, so the crystal may be unstable against one.", "The crystal's structure is within 0.1 Å of space group I4/mmm.", "The crystal's relaxation began in space group Imm2 with 4 atoms in the primitive cell, and ended within 0.03 Å of the higher symmetry of space group Immm.", "Another structure of this formula, one from the Materials Project in space group Pmmn, lies 4 meV per atom below the crystal, which counts as a tie, and has nearly the same volume.", "No lower state came from starting with parallel spins."]}, "run_times": {"relaxation_and_ground_state": ["The learned potential PET-MAD, first guess at the structure, which DFT may not use (4 atoms): 11 s on 4 vCPUs (AMD EPYC).", "r²SCAN single point, 5 runs (4 atoms): from 5 s (640 k-points, light settings) to 10 s (192 k-points, spin-polarised) on 4 vCPUs (AMD EPYC), summing to 39 s.", "r²SCAN relaxation, 5 runs (4 atoms): from 10 s (288 k-points, 5 steps) to 48 s (960 k-points, 21 steps) on 4 vCPUs (AMD EPYC), summing to 1.9 min.", "r²SCAN relaxation (4 atoms, 4,320 k-points, 11 steps): 20 s on 16 vCPUs (AMD EPYC).", "r²SCAN single point with band energies (4 atoms, 972 k-points, bands at 672 k-points): 12 s on 4 vCPUs (AMD EPYC).", "Together these used 17 vCPU-minutes."]}}